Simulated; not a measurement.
{"formula": "HfPdSn", "space_group": "P6_3mc", "property": "orbital make-up of the electronic states", "method": {"name": "r²SCAN, with Löwdin's projections of the states", "program": "our DFT code", "known_error": "In our tests on 61 crystals, our DFT code and VASP agreed within 0.05 eV on a centre and 1 point on a share nine times in ten, but another choice of orbitals often changes a share by 10 to 60% of itself, and typically moves a centre by 0.1 eV, or by 0.3 for an early metal's d and 0.7 for a metal's p."}, "notes": ["Our DFT code projects the states on free atoms' orbitals, made orthogonal by Löwdin's method, and our own script averages over energy, so counts and shares are approximate.", "A shell's centre is the mean energy of the middle 80% of its filled states, over all its element's atoms, and its marks are the means around their 10% and 90% points. Its count includes its share of the bonds, so a formally empty shell has one too.", "Energies are from the Fermi level, and states are counted down to −12 eV, or −17 for Hf 5d, Sn 5s and Sn 5p. A shell may have gaps between its marks, so its centre is a mean and needn't be a level. Weight in a distant band can pull a mark far out, and the centre too.", "Densities of states are of both spins, and are converged to about 5%, except beside narrow peaks and in dips. Those at the Fermi level are averaged over about 0.1 eV, so beside a steep edge they take in its tail.", "The rest of the states lies in shells that aren't named, such as most elements' outer s, or in no orbital, as between the atoms. Most metals' empty p shells aren't projected on, so their neighbours' counts and shares take in part of that weight.", "These states are calculated without spin–orbit coupling, which would split Hf 5d and Sn 5p."], "structure": {"cell": {"a": 4.478, "c": 6.899}, "sites": [["Hf", "2a", 0, 0, 0], ["Pd", "2b", "1/3", "2/3", 0.15], ["Sn", "2b", "1/3", "2/3", 0.76]], "relaxed_in": "r²SCAN", "starting_structure": "a calculated one from the Open Quantum Materials Database"}, "values": {"filled_shells": {"Hf 5d": {"electrons_per_atom": 3.0, "centre_eV": -2.66, "lower_mark_eV": -6.5, "upper_mark_eV": -0.8}, "Pd 4d": {"electrons_per_atom": 9.2, "centre_eV": -4.16, "lower_mark_eV": -5.3, "upper_mark_eV": -2.5}, "Sn 5s": {"electrons_per_atom": 1.3, "centre_eV": -8.45, "lower_mark_eV": -9.7, "upper_mark_eV": -3.6}, "Sn 5p": {"electrons_per_atom": 3.1, "centre_eV": -3.37, "lower_mark_eV": -5.8, "upper_mark_eV": -1.1}}, "states_at_the_fermi_level_per_eV_per_atom": 0.19, "mean_states_per_eV_per_atom_in_ranges_from_the_fermi_level": {"−1.5 to 0 eV": 0.48, "−0.3 to 0 eV": 0.09, "0 to 0.3 eV": 0.33, "0 to 1.5 eV": 0.47}, "shares_at_the_fermi_level_percent": {"Hf 5d": 60, "Pd 4d": 19, "Sn 5p": 16, "Sn 5s": 1, "the rest": 4}, "states_at_the_fermi_level_per_eV_per_atom_of_its_element": {"Hf 5d": 0.34, "Pd 4d": 0.11, "Sn 5s": 0.003, "Sn 5p": 0.091}}, "ground_state": {"method": "r²SCAN", "program": "our DFT code", "energy_above_hull_meV_per_atom": 100, "magnetic_order": "none"}, "notes_on_the_results": {"notes": ["Within 1.5 eV of the Fermi level the density of states, per eV and atom and averaged over about 0.1 eV, is highest (1.16) at the upper end of that range. Within 1.5 eV of the Fermi level it is lowest (0.066) at −0.25 eV.", "The remaining notes are on the crystal's structure and ground state.", "The crystal lies 100 meV per atom above another structure of this formula, a measured one (COD 1527754) in space group F-43m."]}, "run_times": {"this_property": ["Our DFT code, r²SCAN single point with density of states (6 atoms, 405 k-points, 2,890-point k-mesh for the density of states): 55 s on 4 vCPUs (Intel Xeon)."]}}